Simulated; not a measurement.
{"formula": "CoTiO3", "space_group": "R-3", "property": "surface energy and band edges", "of": {"face": "(0 0 0 1)", "termination": "Co, with 3 O at 0.89 Å beneath it as cut"}, "method": {"name": "r²SCAN+U (U = 2.3 eV on Co and 1.4 eV on Ti) on a slab, with HSE06 for the band edges that are marked so", "program": "dft", "known_error": "Magnets with a gap are untested, and on ten faces of other crystals ionisation energies were on average 0.8 eV too low in r²SCAN and 0.4 eV off in HSE06, and up to 1.7 and 1.1 too low. No slab in those tests had a U."}, "notes": ["The slab was started in the crystal's magnetic order, and no other was tried at the face.", "The moments are sizes, for each element's outermost atoms, however deep those lie. Each is within a sphere whose radius is about 0.4 of its atom's shortest bond, so a change in that bond at the face changes the value by that alone.", "The cut breaks 26.8 Co–O (2.19 Å) bonds per nm², for the two new faces together.", "In the slab's middle, the orbitals that have a U started from the crystal's own filling. Near its faces they went on from a thinner slab's, which had started from that too. The free atoms were slightly shaken. The outer ions' other fillings weren't searched, and one may lie lower.", "The slab is bare and stoichiometric. A learned potential (PET-OMat) chose its cut and starting positions, from which r²SCAN+U relaxed it, with its middle held. A reconstruction may have been missed.", "The remaining notes are on the crystal's structure and ground state.", "In our tests on oxides, the gap in r²SCAN with a U missed measured ones by 0.5 eV on average, and was about as often too wide as too narrow.", "r²SCAN+U can choose the wrong magnetic order, or give one to a crystal that really has none."], "caution": "Some of these results are doubtful; see the notes after them.", "structure": {"cell": {"a": 5.08, "c": 13.896}, "sites": [["Co", "6c", 0, 0, 0.1432], ["Ti", "6c", 0, 0, 0.3546], ["O", "18f", 0.0183, 0.3719, 0.9208]], "relaxed_in": "r²SCAN+U (U = 2.3 eV on Co and 1.4 eV on Ti)", "starting_structure": "a measured one from the Crystallography Open Database", "slab": {"atoms": 60, "thickness_A": 27.8, "surface_cell": {"a": 5.08, "b": 5.08, "gamma": 120.0}}}, "values": {"surface_energy_J_per_m2": 0.96, "ionisation_energy_eV": 5.4, "electron_affinity_eV": 2.53, "ionisation_energy_hse06_eV": 5.77, "electron_affinity_hse06_eV": 2.1, "gap_at_face_eV": 2.88, "tensile_surface_stress_averaged_over_directions_N_per_m": -1.9, "outer_atoms_move_out_from_slab_middle_A": {"Co": -0.54}, "moment_within_spheres_of_topmost_atoms_μB": {"Co": 2.41}, "their_moment_within_spheres_in_the_crystal_μB": {"Co": 2.59}}, "ground_state": {"method": "r²SCAN+U", "program": "dft", "energy_above_hull_meV_per_atom": 0, "magnetic_order": "antiferromagnetic"}, "notes_on_the_results": {"notes": ["In HSE06 the crystal and the slab may have their open shells in different states, so its band edges are less sure."]}, "run_times": {"this_property": ["The learned potential PET-OMat, first guess at the structure, which DFT may not use (20 atoms): 11 s on 4 vCPUs (AMD EPYC).", "The learned potential PET-OMat, screening and relaxations of candidate slabs, 4 runs: from 67 s (at most 96 atoms, 1 face) to 10 min (at most 200 atoms, 8 faces) on 16 vCPUs (AMD EPYC), summing to 15 min.", "r²SCAN+U relaxation in a fixed cell, 9 runs (spin-polarised): from 29 s (20 atoms, 72 k-points, 5 steps) to 23 min (80 atoms, 8 k-points, cell with vacuum, 8 steps) on 16 vCPUs, summing to 55 min.", "r²SCAN+U single point, 2 runs (20 atoms, spin-polarised): 34 s (48 k-points) and 42 s (72 k-points) on 4 vCPUs (Intel Xeon).", "r²SCAN+U single point, 10 runs (spin-polarised): from 20 s (40 atoms, 9 k-points, cell with vacuum) to 3.8 min (100 atoms, 12 k-points, cell with vacuum) on 16 vCPUs, summing to 13 min.", "r²SCAN+U single point with band energies, 3 runs (spin-polarised, cell with vacuum): from 3.2 min (100 atoms, 12 k-points, bands at 22 k-points) to 13 min (120 atoms, 8 k-points, bands at 22 k-points) on 16 vCPUs, summing to 20 min.", "r²SCAN+U single point with band energies (20 atoms, 32 k-points, bands at 1 k-point, spin-polarised): 16 s on 4 vCPUs (Intel Xeon).", "HSE06 single point (20 atoms, 32 k-points, spin-polarised): 12 s on 16 vCPUs (AMD EPYC 9R45).", "HSE06 single point (40 atoms, 9 k-points, spin-polarised, cell with vacuum): 25 min on 16 vCPUs (AMD EPYC).", "HSE06 single point, unfinished (80 atoms, 3 k-points, spin-polarised, cell with vacuum): 5.0 h on 32 vCPUs (Intel Xeon).", "HSE06 single point, unfinished (60 atoms, 6 k-points, spin-polarised, cell with vacuum): 10 h on 16 vCPUs (AMD EPYC).", "Together these used 354 vCPU-hours.", "These runs were for 3 cuts of its faces together."]}}